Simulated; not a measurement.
{"formula": "KTlHfF6", "space_group": "P-31c", "property": "refractive index and optical absorption", "method": {"name": "r²SCAN by independent particles, moved to HSE06's gap, without excitons, local fields, phonons or spin–orbit coupling", "program": "dft", "known_error": "In our tests on 54 crystals with direct gaps over 1.2 eV, it missed the refractive index measured below the gap by 3% on average, while Abbe numbers were about a quarter too high, and absorption near the edge was often only half the measured."}, "notes": ["If p, d or f levels of Tl form a band edge, spin–orbit coupling mixes them, which can shrink the spread between polarisations.", "The onsets share the error of HSE06's gap. In our tests on ten halides of Tl or Pb, HSE06 without spin–orbit coupling missed the measured gap by 0.3 eV on average, either way.", "In our tests on five halides of Tl or Pb, HSE06's gap with the coupling was 0.4 to 1.0 eV narrower than the measured one.", "The remaining notes are on the crystal's structure and ground state.", "The gap of a halide in r²SCAN is typically 25 to 35% too narrow, by our tests.", "With spin–orbit coupling a gap in r²SCAN is usually too narrow, so it needn't be nearer the real one than the gap without."], "caution": "Some of these results are doubtful; see the notes after them.", "values": {"refractive_index_at_long_wavelengths": 1.52, "electronic_permittivity": 2.32, "refractive_index_at_589_nm": 1.54, "refractive_index_at_589_nm_by_polarisation": {"across c": 1.54, "along c": 1.53}, "birefringence_at_long_wavelengths": 0.009, "birefringence_at_589_nm": 0.008, "abbe_number": 48, "onset_of_direct_absorption_at_1_per_μm_eV": 6.06, "onset_above_band_gap_eV": 0.02, "onset_of_direct_absorption_at_10_per_μm_eV": 6.58, "direct_absorption_at_589_nm_per_μm": 0, "efficiency_of_an_ideal_solar_cell_0.5_μm_thick_by_direct_absorption_percent": 0.0}, "structure": {"cell": {"a": 6.483, "c": 9.742}, "sites": [["K", "2c", "1/3", "2/3", 0.25], ["Tl", "2b", 0, 0, 0], ["Hf", "2d", "2/3", "1/3", 0.25], ["F", "12i", 0.0735, 0.4114, 0.6359]], "relaxed_in": "r²SCAN", "starting_structure": "a calculated one from the Alexandria database"}, "ground_state": {"method": "r²SCAN", "program": "dft", "energy_above_hull_meV_per_atom": 44, "magnetic_order": "none"}, "notes_on_the_results": {"notes": ["Every transition is moved up by 0.80 eV, which makes the least direct gap 6.04 eV, as in HSE06. That is also its band gap.", "The transition across r²SCAN's least direct gap, at Γ, is allowed: its Kane energy 2|p|²/m is 1.96 eV, as a mean over polarisations (0.00 across c and 5.9 along c).", "Some polarisation reaches 1 per μm at 6.04 eV, and at 7.17 eV all of them do, a spread of 1.14 eV. By axis, it is first reached at 7.17 eV across c and 6.04 eV along c.", "Up to 13 eV, the mean ε₂, smoothed by 0.1 eV, has peaks of 0.98 at 6.8 eV, 1.7 at 7.5 eV, 3.2 at 8.1 eV and 4.7 at 10.0 eV.", "Spin–orbit coupling, which is left out, narrows the least direct gap by 0.21 eV, and may move the onsets by as much."]}, "run_times": {"this_property": ["HSE06 single point with band energies (18 atoms, 18 k-points, bands at 3 k-points): 25 s on 16 vCPUs (Intel Xeon).", "r²SCAN single point with independent-particle optics (18 atoms, 48 k-points, 169 bands, k·p interpolation between the k-points): 1.7 min on 4 vCPUs (Intel Xeon).", "r²SCAN single point with independent-particle optics (18 atoms, 48 k-points, 1 k-point for the optics, 51 empty bands): 31 s on 4 vCPUs (Intel Xeon).", "Together these used 16 vCPU-minutes."]}}